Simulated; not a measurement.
{"formula": "Ba2LaTaO6", "space_group": "P2_1/c", "property": "electric field gradients and quadrupole couplings", "method": {"name": "r²SCAN", "program": "dft", "known_error": "In our tests on 74 crystals, 83 quadrupole couplings of various elements lay typically 10% from the measured ones, and within 25% four times in five, though small ones can be far off."}, "notes": ["The gradients are for atoms at rest. Vzz is the tensor's principal value of largest size. A coupling is the size of eQVzz/h, for the isotope's tabulated quadrupole moment Q (Stone, IAEA, INDC(NDS)-0833, 2021). A site's number counts its element's sites in the structure's order.", "Spin–orbit coupling is left out, which can move the gradients at and beside Ta. In our tests it moved some heavy elements' by next to nothing, and Bi's in Bi₂Se₃ by over half.", "The remaining notes are on the crystal's structure and ground state.", "In a wide-gap oxide of Ti, V, Nb, Ta, Mo or W, the gap in r²SCAN is typically 0 to 15% below the measured edge of absorption, by our tests."], "caution": "Some of these results are doubtful; see the notes after them.", "values": {"sites": {"Ba": {"Vzz_1e21_V_per_m2": -6.38, "asymmetry": 0.6, "isotope": "137Ba", "quadrupole_coupling_size_MHz": 36.4, "highest_NQR_line_MHz": 19.3}, "La": {"Vzz_1e21_V_per_m2": -4.86, "asymmetry": 0.68, "Vzz_axis": "at 45° to its shortest bond (to O)", "isotope": "139La", "quadrupole_coupling_size_MHz": 24.2, "highest_NQR_line_MHz": 4.94}, "Ta": {"Vzz_1e21_V_per_m2": -1.97, "asymmetry": 0.81, "isotope": "181Ta", "quadrupole_coupling_size_MHz": 151, "highest_NQR_line_MHz": 30.1}, "O1": {"Vzz_1e21_V_per_m2": -1.18, "asymmetry": 0.96, "isotope": "17O", "quadrupole_coupling_size_MHz": 0.731, "highest_NQR_line_MHz": 0.194}, "O2": {"Vzz_1e21_V_per_m2": -1.27, "asymmetry": 0.33, "isotope": "17O", "quadrupole_coupling_size_MHz": 0.783, "highest_NQR_line_MHz": 0.23}, "O3": {"Vzz_1e21_V_per_m2": -1.18, "asymmetry": 0.54, "isotope": "17O", "quadrupole_coupling_size_MHz": 0.732, "highest_NQR_line_MHz": 0.209}}}, "structure": {"cell": {"a": 6.165, "b": 6.097, "c": 10.537, "beta": 125.15}, "sites": [["Ba", "4e", 0.2585, 0.0067, 0.752], ["La", "2a", 0, 0, 0], ["Ta", "2d", 0.5, 0, 0.5], ["O", "4e", 0.2029, 0.0045, 0.2737], ["O", "4e", 0.3053, 0.7222, 0.0387], ["O", "4e", 0.3227, 0.2395, 0.5391]], "relaxed_in": "r²SCAN", "starting_structure": "a calculated one from the Materials Project"}, "ground_state": {"method": "r²SCAN", "program": "dft", "energy_above_hull_meV_per_atom": 0, "magnetic_order": "none"}, "notes_on_the_results": {"notes": ["Where the asymmetry is near 1, Vzz's sign and axis say little."]}, "run_times": {"this_property": ["r²SCAN single point with electric field gradients (20 atoms, 108 k-points): 8 s on 16 vCPUs (AMD EPYC)."]}}